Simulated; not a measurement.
{"formula": "Y2PdPt9", "space_group": "P4/mmm", "property": "optical response and colour of a metal", "method": {"name": "r²SCAN", "program": "dft", "known_error": "In our tests on 21 metals, its reflectance near 633 nm missed the measured one by 4 percentage points in the median, but by 19 to 28 in copper, TiN and AuAl₂, and in an earlier test by 38 in VN."}, "notes": ["The spectrum is that of independent particles, without local fields or spin–orbit coupling. The free electrons' damping isn't calculated, but taken as 0.1 eV. The transitions between bands are smeared by 0.1 eV, and their lifetimes, which would smooth peaks and dips, are left out.", "A reflectance is a flat surface's at normal incidence, and the colour is that of its mirror reflection in daylight. They and ε are means over polarisations. The film is free-standing and has that mean ε, and the sunlight is AM1.5G. The sphere is far smaller than the wavelength, and a value for a range is a mean over photon energy. The dip is the lowest clear local minimum from 390 to 750 nm, and its place is only rough.", "The lowest plasmon is taken as the first energy at which ε₁ rises through zero with an ε₂ under 2, or under 5 if that zero is sharp. The strongest peak of energy loss can lie far higher. Over 8 eV ε₁ often grazes zero, so the plasmon can be many eV wide, and another zero could have counted. Its energy hasn't been tested against measurement."], "values": {"unscreened_plasma_energy_of_free_electrons_eV": 3.84, "least_unscreened_plasma_energy_over_polarisations_eV": 2.49, "polarisation_of_plasmon_and_onset": "across c", "lowest_plasmon_eV": 21.65, "interband_onset_eV": null, "reflectance_percent": {"450 nm": 57, "550 nm": 57, "633 nm": 54, "650 nm": 54}, "permittivity_at_633_nm": {"ε1": 0.23, "ε2": 20}, "dip_in_reflectance": {"wavelength_nm": 620, "reflectance_percent": 54}, "interband_ε2": {"0.5 eV": 93, "0.75 eV": 60, "1 eV": 42, "1.25 eV": 39, "1.5 eV": 29, "2 eV": 21, "3 eV": 16, "5 eV": 9.2}, "colour_CIELAB": {"L*": 80, "a*": -3, "b*": -1, "C*": 3}, "sunlight_absorbed_by_an_opaque_piece_percent": 36, "daylight_through_a_10_nm_film_percent": 18, "width_of_hyperbolic_range_eV": 0.0, "absorption_of_a_small_sphere_in_water_um2_per_um3": {"400 to 700 nm": 13, "700 to 1350 nm": 4.4}, "mean_interband_ε2_from_800_to_2500_nm": 48}, "structure": {"cell": {"a": 4.039, "c": 12.17}, "sites": [["Y", "2g", 0, 0, 0.329], ["Pd", "1a", 0, 0, 0], ["Pt", "1c", 0.5, 0.5, 0], ["Pt", "2e", 0, 0.5, 0.5], ["Pt", "2h", 0.5, 0.5, 0.3295], ["Pt", "4i", 0, 0.5, 0.1585]], "relaxed_in": "r²SCAN", "starting_structure": "a calculated one from the Alexandria database"}, "ground_state": {"method": "r²SCAN", "program": "dft", "energy_above_hull_meV_per_atom": 56, "magnetic_order": "none"}, "notes_on_the_results": {"notes": ["The free electrons' plasma energy is 3.84 eV (4.4 across c and 2.5 along c). The plasmon is given for light polarised across c, where the crystal conducts best. That polarisation's ε₁ first rises through zero at 1.95 eV, but with an ε₂ of 19 that is too damped to count as a plasmon. The lowest zero that is sharp, or has little loss, is the plasmon at 21.65 eV.", "For light polarised across c, the ε₂ of the transitions between bands is already over 1 at 0.3 eV, the lowest energy that is looked at, so no onset is given. A clear window, in which it stays under 1 just above the plasmon, is looked for only where the plasmon lies under 5 eV.", "At 633 nm, depending on the polarisation, it reflects 52% across c and 56% along c, a contrast of 4 points.", "The absorption of a small sphere of it in water has no strong, clear peak between 0.5 and 5 eV, but rises to 55 μm² per μm³ by 5 eV. The sphere's plasmon needs ε₁ near −3.5 and a small ε₂.", "From 0.60 eV to 1.24 eV, ε₁ is negative for one polarisation and positive for another, and that is the widest of several such stretches. But to count as hyperbolic it has to be larger in size than ε₂ in both, and no such range is 0.05 eV wide. Within that stretch it comes nearest at 1.08 eV, where ε is −20 + 38i across c and 8.5 + 52i along c."]}, "run_times": {"this_property": ["r²SCAN single point with independent-particle optics (12 atoms, 288 k-points, 223 bands, k·p interpolation between the k-points): 3.9 min on 4 vCPUs (Intel Xeon)."]}}